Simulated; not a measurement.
{"formula": "Li2CuI4", "space_group": "P-42m", "property": "refractive index and optical absorption", "method": {"name": "r²SCAN+rVV10 by independent particles, moved to HSE06's gap, without excitons, local fields, phonons or spin–orbit coupling", "program": "dft", "known_error": "We have no test on magnets, and in our tests on 54 other crystals with direct gaps over 1.2 eV, it missed the refractive index measured below the gap by 3% on average."}, "notes": ["Spin–orbit coupling, which is left out, may change the gap and this spectrum.", "The onsets share the error of HSE06's gap. In our tests on 44 magnetic insulators of 3d metals, HSE06 missed the measured gap, mostly an edge of absorption, by 0.7 eV on average, and was usually too wide.", "The remaining notes are on the crystal's structure and ground state.", "r²SCAN binds monovalent Cu in halides too weakly against divalent Cu and the metal, by 0.3 to 0.5 eV for each Cu atom in our tests against measurement. So it makes the real CuCl, CuBr and CuI unstable, and halides with less Cu too stable.", "The ground state's two gaps alone don't show whether spin–orbit coupling has inverted the bands.", "Without a U, the gap in r²SCAN+rVV10 of a compound with moments on an open d shell can be several times too narrow.", "With spin–orbit coupling a gap in r²SCAN+rVV10 is usually too narrow, unless the bands are inverted, so it needn't be nearer the real one than the gap without.", "r²SCAN+rVV10 can choose the wrong magnetic order, or give one to a crystal that really has none."], "caution": "Some of these results are doubtful; see the notes after them.", "values": {"refractive_index_at_long_wavelengths": 2.21, "electronic_permittivity": 4.88, "refractive_index_at_589_nm": 1.93, "refractive_index_at_589_nm_by_polarisation": {"across c": 1.9, "along c": 2.01}, "birefringence_at_long_wavelengths": 0.101, "birefringence_at_589_nm": 0.105, "abbe_number": null, "onset_of_direct_absorption_at_1_per_μm_eV": 1.41, "onset_above_band_gap_eV": 0.14, "onset_of_direct_absorption_at_10_per_μm_eV": 1.5, "direct_absorption_at_589_nm_per_μm": 21, "efficiency_of_an_ideal_solar_cell_0.5_μm_thick_by_direct_absorption_percent": 28.1}, "structure": {"cell": {"a": 7.163, "c": 4.535}, "sites": [["Li", "2e", 0.5, 0, 0], ["Cu", "1a", 0, 0, 0], ["I", "4n", 0.2348, 0.2348, 0.2337]], "relaxed_in": "r²SCAN+rVV10", "starting_structure": "a calculated one from the Alexandria database"}, "ground_state": {"method": "r²SCAN+rVV10", "program": "dft", "energy_above_hull_meV_per_atom": 85, "magnetic_order": "antiferromagnetic"}, "notes_on_the_results": {"notes": ["Every transition is moved up by 0.86 eV, which makes the least direct gap 1.41 eV, as in HSE06. The band gap in HSE06 is 1.27 eV, and without phonons nothing is absorbed between the two.", "The transition across r²SCAN+rVV10's least direct gap is weak: its Kane energy 2|p|²/m is 0.03 eV, as a mean over polarisations (0.04 across c and 0.00 along c). That is summed over the 2 transitions within about 0.03 eV of the lowest. No transition at that point up to 3.0 eV higher has a mean Kane energy of 1 eV. But absorption is strong just above that gap, so the transition across the least direct gap doesn't describe the edge.", "Up to 8 eV, the mean ε₂, smoothed by 0.1 eV, has peaks of 4.9 at 1.6 eV, 3.0 at 2.1 eV, 2.0 at 3.8 eV and 0.93 at 4.9 eV.", "Light of 589 nm lies above the direct gap, so the index there is the real part of a complex one, which we haven't tested and which can change fast with the wavelength. The mean index doesn't rise from 656 nm to 486, where it is 2.10 and 1.37, so it has no Abbe number.", "Sunlight (AM1.5G) offers 36.6 mA/cm² above the band gap of 1.27 eV, of which a film 500 nm thick on a mirror, with no reflection at its front, absorbs 31.4 by direct transitions. With only the radiative loss of a perfect absorber with that gap, a film's efficiency would be 28.1%. That is as uncertain as the absorption near the edge.", "The shift exceeds the gap that it corrects, so the strength of the absorption near the edge is uncertain. Where that absorption is strong, the index is uncertain too, even at long wavelengths. In a magnet one shift for all transitions is crude, and those within an ion's own shell, which colour many such crystals, are missing. Local fields would lower the index and the absorption most for light polarised perpendicular to its layers. In our tests on four layered semiconductors, that index less the one within the layers was 0.2 to 0.6 too high, so a large birefringence may be half the real one, and a small one many times too small or of the wrong sign. If p, d or f levels of I form a band edge, spin–orbit coupling mixes them, which can brighten a weak or forbidden transition, though not one that parity forbids.", "The remaining notes are on the crystal's structure and ground state.", "The crystal's relaxation moved far from the starting structure."]}, "run_times": {"this_property": ["HSE06 single point with band energies (14 atoms, 3×3×3 k-mesh, bands at 7 k-points, spin-polarised): 42 s on 16 vCPUs (AMD EPYC).", "r²SCAN+rVV10 single point with independent-particle optics (14 atoms, 192 k-points, 48-point k-mesh for the optics, 173 bands, k·p interpolation between the k-points, spin-polarised): 37 s on 16 vCPUs (AMD EPYC).", "r²SCAN+rVV10 single point with independent-particle optics (14 atoms, 192 k-points, 1 k-point for the optics, 24 empty bands, spin-polarised): 61 s on 16 vCPUs (AMD EPYC).", "Together these used 37 vCPU-minutes."]}}